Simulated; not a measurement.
{"formula": "V4Ga3", "space_group": "I4/mmm", "property": "magnetocrystalline anisotropy and orbital moments", "method": {"name": "r²SCAN with spin–orbit coupling, in the projected form, by second variation, summed by tetrahedra", "program": "dft", "known_error": "On 20 ferromagnetic metals in our tests, given their measured structures and orders, it had the measured easy direction for 16 and the anisotropy constant within a factor of two for 10, but another order can reverse its sign. r²SCAN has no unique form for spins that can tilt. On 60 random magnets with small cells, in the DFT code but with smearing, older PAW data and coarser k-meshes, the spin–orbit part in its multicollinear form, which we trust less, differed from the projected form's by a median of 21%, and had the other sign for 6. In the projected form, second variation came within 10% of self-consistent runs for 56 of the 58 of those that had both."}, "notes": ["In the calculated order, spins are opposed in all of the V1–V2 pairs at 2.61 Å and in all of the V2–V2 pairs at 2.89 Å. An element's sites are numbered as they come in the structure. The real crystal's pattern can be another.", "The anisotropy is for 0 K, and includes the dipolar energy. We haven't tested the orbital moments against measurements.", "The remaining notes are on the crystal's structure and ground state.", "r²SCAN can give a metal moments that are too large, or that the real one lacks, and can choose the wrong order.", "r²SCAN's large moments on V made several metals' volumes over 5% too large in our tests."], "values": {"anisotropy_constant_MJ_per_m3": 0.092, "anisotropy_energy_meV_per_magnetic_atom": 0.015, "easy_axis": "c", "direction_is_clear_of_the_k_point_error": true, "orbital_moments_μB": {"spins along c": {"V1": -0.021, "V2": -0.02}, "spins along a": {"V1": -0.024, "V2": -0.022}}}, "structure": {"cell": {"a": 3.241, "c": 19.275}, "sites": [["V", "4e", 0, 0, 0.1396], ["V", "4e", 0, 0, 0.425], ["Ga", "2a", 0, 0, 0], ["Ga", "4e", 0, 0, 0.2876]], "relaxed_in": "r²SCAN", "starting_structure": "a calculated one from the Alexandria database"}, "ground_state": {"method": "r²SCAN", "program": "dft", "energy_above_hull_meV_per_atom": 75, "magnetic_order": "antiferromagnetic"}, "notes_on_the_results": {"notes": ["Spin–orbit coupling is added to the collinear state by second variation. In r²SCAN the spin moments within atomic spheres are V1 ±1.66, V2 ±1.25, Ga2 ±0.04 μB.", "The easy axis is c. Spins at right angles to it, along a, cost 0.0146 meV per magnetic atom more, so K = 0.092 MJ/m³, to within about 0.034 from the k-points and how they are summed.", "In meV per magnetic atom, the energy along a less that along c is made of +0.0145 from spin–orbit coupling in second variation with smearing, +0.0106 from removing the smearing and −0.0106 from the dipolar fields between the atoms (without a sample's shape). Half the change in each element's spin–orbit energy is V +0.0136, Ga +0.0010. That splits what two elements cause together equally between them, and would add up to the first part if second order were exact. The shares leave out what removing the smearing adds, so they are at best a rough guide to which element causes the anisotropy.", "Orbital moments are means over a site's atoms, projected on orthogonalised (Löwdin) atomic orbitals, in second variation, and positive where parallel to the atom's spin.", "The dipolar part is summed over the spin density of the run without spin–orbit coupling. It leaves out each atom's field on itself, taking an atom to be all the points that lie nearest to it. With touching spheres as the atoms, it would be −0.0100 meV per magnetic atom, in place of −0.0106.", "In its projected form, r²SCAN sees the spin density only along the direction that is being tested, so a tilt of the spins away from that direction has no exchange field.", "The finest k-mesh has 1,568 points. The directions' energies are summed on it by tetrahedra, which have no smearing but converge more slowly with the k-mesh. The density, the spin and orbital moments and the elements' shares have a Gaussian smearing of 0.1 eV. The PAW data and the cutoff, of 429 eV, are the defaults of the DFT code."]}, "run_times": {"this_property": ["r²SCAN single point (14 atoms, 196 k-points, spin-polarised): 20 s on 4 vCPUs (Intel Xeon).", "NumPy and SciPy, dipolar sum over the spin density: 7 s on 4 vCPUs (Intel Xeon).", "r²SCAN single point with force-theorem magnetic anisotropy, continued from the converged state, 2 runs (14 atoms, 196 k-points, spin-polarised): 89 s and 5.1 min (1,568-point k-mesh for the non-self-consistent bands) on 4 vCPUs (Intel Xeon).", "Together these used 28 vCPU-minutes."]}}